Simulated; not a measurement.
{"formula": "MgAl2O4", "space_group": "Fd-3m", "property": "the gap, split-off energies, and Rashba and valley splittings of an insulator", "method": {"name": "a study of the band edges with spin–orbit coupling, starting from the crystal as relaxed in r²SCAN", "program": "dft", "settings": {"functional": "r2SCAN"}, "run_in": "r²SCAN with spin–orbit coupling", "as_run": ["The DFT code calculated the crystal again in r²SCAN with spin–orbit coupling, self-consistently and with no atom moved."], "in_general": "The DFT code finds the band edges self-consistently with spin–orbit coupling, on the ground state's structure. A Rashba or other linear coefficient is half the slope at which the spins' branches part, from where time reversal joins them. In r²SCAN, split-off energies lie typically 5% under the measurements in Carrier and Wei (arXiv:cond-mat/0403409). One giant Rashba splitting matches Sakano's photoemission (arXiv:1205.3005). The gaps are too narrow. The DFT code gives the levels and spins. Our own scripts take their differences and slopes, and take the crystal field out of a split-off energy by Hopfield's model."}, "notes": ["The DFT code calculated the crystal again in r²SCAN with spin–orbit coupling, self-consistently and with no atom moved.", "The crystal has an inversion, which with time reversal keeps every level twofold, so no band's spins are split."], "structure": {"origin_choice": 2, "cell": {"a": 8.084}, "sites": [["Mg", "8a", 0.125, 0.125, 0.125], ["Al", "16d", 0.5, 0.5, 0.5], ["O", "32e", 0.2636, 0.2636, 0.2636]], "relaxed_in": "r²SCAN", "starting_structure": "a measured one from the Crystallography Open Database"}, "values": {"band_gap_with_spin–orbit_coupling_in_r²SCAN_in_eV": 6.19, "split-off_energy_of_the_valence_edge_in_r²SCAN_in_eV": null, "spin_splitting_at_the_valence_edge_in_r²SCAN_in_meV": 0, "linear_coefficient_of_the_valence_edge's_spin_splitting_in_r²SCAN_in_eV_Å": 0, "share_of_Rashba's_pattern_in_the_valence_edge's_spins_in_r²SCAN_in_%": 0, "share_of_the_valence_edge's_spins_on_one_axis_in_r²SCAN_in_%": null, "overall_share_of_the_valence_edge's_spins_on_one_axis_in_r²SCAN_in_%": null, "split-off_energy_of_the_conduction_edge_in_r²SCAN_in_eV": null, "spin_splitting_at_the_conduction_edge_in_r²SCAN_in_meV": 0, "linear_coefficient_of_the_conduction_edge's_spin_splitting_in_r²SCAN_in_eV_Å": 0, "share_of_Rashba's_pattern_in_the_conduction_edge's_spins_in_r²SCAN_in_%": 0, "share_of_the_conduction_edge's_spins_on_one_axis_in_r²SCAN_in_%": null, "overall_share_of_the_conduction_edge's_spins_on_one_axis_in_r²SCAN_in_%": null, "valley_splitting_of_the_valence_edge_in_r²SCAN_in_meV": 0}, "notes_on_the_results": {"notes": ["Band gap with the coupling: 6.19 eV, indirect, from a point near k = (0.21, 0.21, 0) to Γ, against 6.20 eV without it. At the conduction edge's k-point the direct gap is only 3.6 meV wider. Here k is in the reciprocal axes of the conventional cell.", "Without the coupling, neither edge is a threefold level that lies clear of the other bands, so no split-off energy is given."]}, "run_times": {"this_calculation": ["r²SCAN+SOC single point with band energies (14 atoms, 4×4×4 k-mesh, with a search for the band edges over many further k-points): 20 s on 16 vCPUs (Intel Xeon)."]}}